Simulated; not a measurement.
{"formula": "CaIn6Sn2", "space_group": "P-3m1", "property": "relaxed structure and formation energy", "method": {"name": "r²SCAN", "program": "dft", "known_error": "On alloys and other crystals with few anions or none in our tests, it missed measured formation enthalpies by 0.05 eV per atom and volumes by 1.5% on average. Its competing phases and elements may have used any of our builds. Put on one zero, their energies agreed within 0.13 meV per atom in nine of ten, but about one magnetic run in fifty ended in another state."}, "notes": ["A learned potential took the relaxation's first steps, and DFT finished it. No distortion of lower symmetry was looked for, except any that an order of spins or orbitals brings, so the crystal may be unstable against one.", "The hull is built from a list of measured and predicted phases of these elements, in the same method. Most of those were relaxed by a learned potential and then loosely by DFT, which in a few left the potential's cell as it was.", "The states at the Fermi level are averaged over about 0.1 eV.", "A label such as In1 counts that element's sites, in the structure's order.", "The formation energy is relative to fcc Ca, tetragonal In and grey Sn.", "Our list of phases has no other structure of this formula, so none was compared.", "r²SCAN puts grey tin, the reference for Sn, about 0.1 eV per atom too far below white tin, the metal (against the real difference in Mehl et al., arXiv:2010.07168). So a metal's formation energy can be about 0.1 eV too high for each Sn atom, as our fit to measured intermetallics also finds, with a wide scatter. That changes its energy above the hull only where elemental Sn is a competing phase."], "values": {"formation_energy_eV_per_atom": -0.141, "energy_above_hull_meV_per_atom": 65, "cohesive_energy_eV_per_atom": 2.7, "band_gap_eV": 0.0, "states_at_fermi_level_per_eV_per_atom": 0.42, "unenhanced_sommerfeld_coefficient_mJ_per_K2_per_mol_of_atoms": 0.98, "density_g_per_cm3": 6.67, "volume_Å3_per_atom": 26.73, "magnetic_order": "none", "formation_energy_with_spin_orbit_eV_per_atom": -0.142, "band_gap_with_spin_orbit_eV": 0.0, "states_at_fermi_level_with_spin_orbit_per_eV_per_atom": 0.42, "dimensions_of_bonding": 3, "is_polar": false, "nearest_neighbours_Å": {"In–In": 3.02, "In–Sn": 3.02, "Ca–In": 3.29}, "neighbours": {"Ca": "8 In (2 at 3.29 and 6 at 3.52 Å) and 6 Sn at 3.55 Å", "In1": "10 In (1 at 3.02 and 9 at 3.42 to 3.51 Å), 1 Ca at 3.29 Å and 3 Sn at 3.48 Å", "In2": "4 Sn (3 at 3.11 and 1 at 3.38 Å), 4 In (1 at 3.21 and 3 at 3.51 Å) and 3 Ca at 3.52 Å", "In3": "1 Sn at 3.02 Å and 10 In at 3.11 to 3.48 Å", "Sn": "8 In at 3.02 to 3.48 Å and 3 Ca at 3.55 Å"}, "lowest_mixture_of_other_formulas": [{"formula": "In", "space_group": "Cmce", "share_of_atoms": 0.444, "formation_energy_eV_per_atom": -0.019, "lies_below_the_elements_reference": true, "structure_is_by_analogy": true}, {"formula": "CaIn2", "space_group": "P6_3/mmc", "share_of_atoms": 0.333, "formation_energy_eV_per_atom": -0.594, "structure_is_from": "the Materials Project"}, {"formula": "Sn", "share_of_atoms": 0.222}], "energy_above_that_mixture_meV_per_atom": 65}, "structure": {"cell": {"a": 5.378, "c": 9.604}, "sites": [["Ca", "1a", 0, 0, 0], ["In", "2c", 0, 0, 0.3428], ["In", "2d", "1/3", "2/3", 0.173], ["In", "2d", "1/3", "2/3", 0.5075], ["Sn", "2d", "1/3", "2/3", 0.8214]], "relaxed_in": "r²SCAN", "before_relaxation": {"source": "a calculated one from the Alexandria database", "space_group": "P-3m1", "cell": {"a": 5.388, "c": 9.789}, "sites": [["Ca", "1a", 0, 0, 0], ["In", "2c", 0, 0, 0.3403], ["In", "2d", "1/3", "2/3", 0.1701], ["In", "2d", "1/3", "2/3", 0.5066], ["Sn", "2d", "1/3", "2/3", 0.8236]]}}, "notes_on_the_results": {"notes": ["The values with spin–orbit coupling rest on a further run, with no atom moved. All the others leave it out. The coupling's change in the states at the Fermi level is only rough, above all near a band's edge, since its tetrahedra aren't corrected for the bands' curvature.", "The relaxed crystal is itself among the listed phases, one from Alexandria.", "No moments survive from a start with parallel spins."]}, "run_times": {"relaxation_and_ground_state": ["The learned potential PET-MAD, first guess at the structure, which DFT may not use (9 atoms): 14 s on 4 vCPUs (AMD EPYC).", "r²SCAN single point, 4 runs (9 atoms): from 9 s (196 k-points, light settings) to 17 s (196 k-points, spin-polarised, light settings) on 4 vCPUs (AMD EPYC), summing to 57 s.", "r²SCAN relaxation, 2 runs (9 atoms): 9 s (405 k-points, 6 steps) and 13 s (196 k-points, 7 steps) on 16 vCPUs (AMD EPYC).", "r²SCAN single point with band energies (9 atoms, 243 k-points, bands at 131 k-points): 11 s on 16 vCPUs (AMD EPYC).", "r²SCAN single point with density of states (9 atoms, 108 k-points, 864-point k-mesh for the density of states): 11 s on 16 vCPUs (AMD EPYC).", "r²SCAN+SOC single point with density of states (9 atoms, 108 k-points, 864-point k-mesh for the density of states): 29 s on 16 vCPUs (AMD EPYC).", "Together these used 24 vCPU-minutes."]}}